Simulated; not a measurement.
{"formula": "ZrZnGaAl", "space_group": "Pmmm", "property": "orbital make-up of the electronic states", "method": {"name": "r²SCAN, with Löwdin's projections of the states", "program": "our DFT code", "known_error": "In our tests on 61 crystals, our DFT code and VASP agreed within 0.05 eV on a centre and 1 point on a share nine times in ten, but another choice of orbitals often changes a share by 10 to 60% of itself, and typically moves a centre by 0.1 eV, or by 0.3 for an early metal's d and 0.7 for a metal's p."}, "notes": ["Our DFT code projects the states on free atoms' orbitals, made orthogonal by Löwdin's method, and our own script averages over energy, so counts and shares are approximate.", "A shell's centre is the mean energy of the middle 80% of its filled states, over all its element's atoms, and its marks are the means around their 10% and 90% points. Its count includes its share of the bonds, so a formally empty shell has one too.", "In our tests against measurement (in arXiv:1505.05245 and arXiv:2007.11150), r²SCAN put the d states of Zn and Cd 1.6 to 3.2 eV too high.", "Energies are from the Fermi level, and states are counted down to −17 eV. A shell may have gaps between its marks, so its centre is a mean and needn't be a level. Weight in a distant band can pull a mark far out, and the centre too.", "Densities of states are of both spins, and are converged to about 5%, except beside narrow peaks and in dips. Those at the Fermi level are averaged over about 0.1 eV, so beside a steep edge they take in its tail.", "The rest of the states lies in shells that aren't named, such as most elements' outer s, or in no orbital, as between the atoms. Most metals' empty p shells aren't projected on, so their neighbours' counts and shares take in part of that weight."], "values": {"filled_shells": {"Zr 4d": {"electrons_per_atom": 3.6, "centre_eV": -2.45, "lower_mark_eV": -6.1, "upper_mark_eV": -0.6}, "Zn 3d": {"electrons_per_atom": 9.9, "centre_eV": -7.75, "lower_mark_eV": -8.0, "upper_mark_eV": -7.4}, "Ga 4s": {"electrons_per_atom": 1.1, "centre_eV": -7.1, "lower_mark_eV": -9.6, "upper_mark_eV": -3.6}, "Ga 4p": {"electrons_per_atom": 2.4, "centre_eV": -3.63, "lower_mark_eV": -7.6, "upper_mark_eV": -1.3}, "Al 3p": {"electrons_per_atom": 2.3, "centre_eV": -3.79, "lower_mark_eV": -8.3, "upper_mark_eV": -1.2}}, "states_at_the_fermi_level_per_eV_per_atom": 0.22, "mean_states_per_eV_per_atom_in_ranges_from_the_fermi_level": {"−1.5 to 0 eV": 0.3, "−0.3 to 0 eV": 0.25, "0 to 0.3 eV": 0.2, "0 to 1.5 eV": 0.37}, "shares_at_the_fermi_level_percent": {"Zr 4d": 57, "Ga 4p": 15, "Al 3p": 14, "Zn 3d": 1, "Ga 4s": 1, "the rest": 12}, "states_at_the_fermi_level_per_eV_per_atom_of_its_element": {"Zr 4d": 0.5, "Zn 3d": 0.01, "Ga 4s": 0.01, "Ga 4p": 0.13, "Al 3p": 0.12}}, "structure": {"cell": {"a": 4.013, "b": 4.044, "c": 4.08}, "sites": [["Zr", "1a", 0, 0, 0], ["Zn", "1g", 0, 0.5, 0.5], ["Ga", "1f", 0.5, 0.5, 0], ["Al", "1d", 0.5, 0, 0.5]], "relaxed_in": "r²SCAN", "starting_structure": "a calculated one from the Alexandria database"}, "ground_state": {"method": "r²SCAN", "program": "our DFT code", "energy_above_hull_meV_per_atom": 0, "magnetic_order": "none"}, "notes_on_the_results": {"notes": ["Within 1.5 eV of the Fermi level the density of states, per eV and atom and averaged over about 0.1 eV, is highest (0.57) at +1.30 eV. Within 1.5 eV of the Fermi level it is lowest (0.18) at +0.35 eV."]}, "run_times": {"this_property": ["Our DFT code, r²SCAN single point with density of states (4 atoms, 9×9×9 k-mesh, 16×16×16 k-mesh for the density of states): 22 s on 4 vCPUs (AMD EPYC)."]}}